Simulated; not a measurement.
{"material": "Si₀.₆₂₅Ge₀.₃₇₅/Ge on Ge(110)", "family": "junctions of silicon, germanium and tin", "design": {"substrate": "Ge", "face": "110", "first": "Si0.625Ge0.375", "second": "Ge"}, "junction": "Si₀.₆₂₅Ge₀.₃₇₅/Ge on Ge(110)", "substrate": "Ge", "face": "110", "method": "VASP. Each layer is strained to the substrate's lattice and relaxed in r²SCAN+rVV10. Its band edges are HSE06's, plus the shift that spin–orbit coupling gives the valence edge in r²SCAN. A superlattice of the two, relaxed in r²SCAN, lines them up. An alloy's conduction edge is the centre of its lowest unfolded valley. Its valence edge comes from the centre of its cell's three top levels, split again by the standard three-band formula, with its parents' calculated splitting under this strain and the cell's own strength of spin–orbit coupling.", "check_against_measurements": {"summary": "Against 19 measured junctions on (001), the barrier for holes missed by 0.10 eV on average, which passed narrowly. Most were measured by only one laboratory each, 17 have pure silicon as one side, and only three differ in tin, by up to 10%. The four barriers for electrons all join silicon to alloys with at most 35% germanium, so those in germanium-rich or tin alloys are unchecked, as are junctions of germanium with its tin alloys, the (110) face and the gaps.", "properties": {"barrier for holes": {"bar": "met", "least_change_taken_as_resolved": "0.2 eV"}, "barrier for electrons": {"bar": "missed, with only four measured junctions against the six needed, though those were 0.05 eV off on average", "least_change_taken_as_resolved": "0.2 eV"}}}, "limits": "The atoms are at rest and the interfaces abrupt. Each layer is taken as coherent and uniform, whether or not it could be grown so. This method's gaps are mostly too small, by up to about 0.3 eV in cubic III–V compounds, 0.5 in cubic II–VI ones and 0.9 in ZnO, so it can close a narrow gap that is really open. Against the centre of the top levels in cells of 256 atoms, in r²SCAN without spin–orbit coupling, an alloy's valence edge was mostly within 0.04 eV, but up to 0.12 too low in alloys of very unlike anions, whose highest, partly localised level lay up to 0.18 above it. The small cell also mixes the valleys, so the conduction edge can lie 0.3 eV above the cell's lowest level, and is then uncertain by about 0.1.", "definition": "A barrier is the step in energy that a carrier meets in passing from the first layer into the second, as the mean of the superlattice's two interfaces. For electrons it is the second layer's conduction edge less the first's, and for holes the first layer's valence edge less the second's.", "barriers_eV": {"HSE06": {"electrons": 0.226, "holes": -0.294}, "HSE06 with spin–orbit coupling": {"electrons": 0.226, "holes": -0.377}}, "alignment_as_calculated": "of type II, with electrons in the first layer and holes in the second, whose edges lie 0.49 eV apart", "first_layer": {"material": "Si0.625Ge0.375", "cell": "one special quasirandom structure of 32 atoms", "unstrained_a_by_Vegards_law_A": 5.514, "mean_strain_in_plane_percent": 2.47, "strain_along_growth_axis_percent": -1.22, "mean_tensile_stress_in_plane_GPa": 5.0, "mean_bond_lengths_A": {"Ge–Ge": 2.467, "Si–Ge": 2.427, "Si–Si": 2.389}, "band_gap_eV": {"HSE06": 0.88, "HSE06 with spin–orbit coupling": 0.867}, "HSE06_valleys_above_conduction_edge_eV": {"Δ": [0.0, 0.0, 0.05], "X": [0.14, 0.12, 0.03], "L": [0.21, 0.21, 0.59, 0.59], "Γ": [1.25]}, "splitting_of_top_two_valence_bands_from_its_parents_under_this_strain_eV": 0.267, "small_cells_own_highest_level_above_the_valence_edge_eV": 0.008, "structure_before_relaxing": {"cell_A": [[7.99, 0.0, 0.0], [0.0, 11.3, 0.0], [0.0, 0.0, 7.685]], "symbols": ["Si", "Si", "Si", "Si", "Ge", "Si", "Si", "Si", "Si", "Si", "Si", "Ge", "Ge", "Si", "Ge", "Ge", "Si", "Si", "Si", "Si", "Ge", "Ge", "Ge", "Si", "Si", "Si", "Ge", "Ge", "Ge", "Ge", "Si", "Si"], "positions_A": [[0.0, 0.0, 0.961], [0.0, 1.412, 2.882], [1.998, 2.825, 2.882], [1.998, 4.238, 0.961], [0.0, 0.0, 4.803], [0.0, 1.412, 6.724], [1.998, 2.825, 6.724], [1.998, 4.238, 4.803], [0.0, 5.65, 0.961], [0.0, 7.062, 2.882], [1.998, 8.475, 2.882], [1.998, 9.888, 0.961], [0.0, 5.65, 4.803], [0.0, 7.062, 6.724], [1.998, 8.475, 6.724], [1.998, 9.888, 4.803], [3.995, 0.0, 0.961], [3.995, 1.412, 2.882], [5.993, 2.825, 2.882], [5.993, 4.238, 0.961], [3.995, 0.0, 4.803], [3.995, 1.412, 6.724], [5.993, 2.825, 6.724], [5.993, 4.238, 4.803], [3.995, 5.65, 0.961], [3.995, 7.062, 2.882], [5.993, 8.475, 2.882], [5.993, 9.888, 0.961], [3.995, 5.65, 4.803], [3.995, 7.062, 6.724], [5.993, 8.475, 6.724], [5.993, 9.888, 4.803]]}, "structure_after_relaxing": {"cell_A": [[7.99, 0.0, 0.0], [0.0, 11.3, 0.0], [0.0, 0.0, 7.703]], "symbols": ["Si", "Si", "Si", "Si", "Ge", "Si", "Si", "Si", "Si", "Si", "Si", "Ge", "Ge", "Si", "Ge", "Ge", "Si", "Si", "Si", "Si", "Ge", "Ge", "Ge", "Si", "Si", "Si", "Ge", "Ge", "Ge", "Ge", "Si", "Si"], "positions_A": [[0.005, 0.046, 0.972], [-0.007, 1.462, 2.863], [1.993, 2.814, 2.877], [1.989, 4.255, 0.967], [-0.023, 0.019, 4.806], [0.025, 1.44, 6.766], [1.97, 2.84, 6.751], [1.988, 4.2, 4.81], [-0.002, 5.636, 0.972], [0.026, 7.058, 2.862], [1.994, 8.416, 2.87], [1.991, 9.93, 1.002], [0.002, 5.626, 4.804], [-0.03, 7.051, 6.765], [1.97, 8.44, 6.758], [1.989, 9.868, 4.777], [3.992, 0.018, 0.992], [4.003, 1.458, 2.864], [5.997, 2.82, 2.872], [5.999, 4.277, 1.001], [4.02, -0.011, 4.786], [3.968, 1.443, 6.767], [6.02, 2.847, 6.756], [6.0, 4.222, 4.777], [3.996, 5.609, 0.992], [3.969, 7.054, 2.862], [5.997, 8.435, 2.897], [6.002, 9.938, 0.946], [3.99, 5.596, 4.784], [4.027, 7.053, 6.766], [6.02, 8.467, 6.733], [6.002, 9.874, 4.83]]}}, "second_layer": {"material": "Ge", "cell": "four atoms", "unstrained_a_by_Vegards_law_A": 5.65, "mean_strain_in_plane_percent": 0.0, "strain_along_growth_axis_percent": -0.0, "mean_tensile_stress_in_plane_GPa": -0.1, "mean_bond_lengths_A": {"Ge–Ge": 2.447}, "band_gap_eV": {"HSE06": 0.812, "HSE06 with spin–orbit coupling": 0.716}, "HSE06_valleys_above_conduction_edge_eV": {"L": [-0.0, -0.0, 0.0, 0.0], "Γ": [0.09], "Δ": [0.24, 0.24, 0.24], "X": [0.44, 0.44, 0.44]}, "r2SCAN_splitting_of_top_two_valence_bands_eV": 0.0, "structure_before_relaxing": {"cell_A": [[3.995, 0.0, 0.0], [0.0, 5.65, 0.0], [0.0, 0.0, 3.995]], "symbols": ["Ge", "Ge", "Ge", "Ge"], "positions_A": [[0.0, 0.0, 0.999], [0.0, 1.412, 2.996], [1.998, 2.825, 2.996], [1.998, 4.238, 0.999]]}, "structure_after_relaxing": {"cell_A": [[3.995, 0.0, 0.0], [0.0, 5.65, 0.0], [0.0, 0.0, 3.995]], "symbols": ["Ge", "Ge", "Ge", "Ge"], "positions_A": [[0.0, 0.0, 0.999], [0.0, 1.412, 2.996], [1.998, 2.825, 2.996], [1.998, 4.238, 0.999]]}}, "superlattice_before_relaxing": {"cell_A": [[7.99, 0.0, 0.0], [0.0, 11.3, 0.0], [0.0, 0.0, 31.387]], "symbols": ["Si", "Si", "Si", "Si", "Ge", "Si", "Si", "Si", "Si", "Si", "Si", "Ge", "Ge", "Si", "Ge", "Ge", "Si", "Si", "Si", "Si", "Ge", "Ge", "Ge", "Si", "Si", "Si", "Ge", "Ge", "Ge", "Ge", "Si", "Si", "Si", "Si", "Si", "Si", "Ge", "Si", "Si", "Si", "Si", "Si", "Si", "Ge", "Ge", "Si", "Ge", "Ge", "Si", "Si", "Si", "Si", "Ge", "Ge", "Ge", "Si", "Si", "Si", "Ge", "Ge", "Ge", "Ge", "Si", "Si", "Ge", "Ge", "Ge", "Ge", "Ge", "Ge", "Ge", "Ge", "Ge", "Ge", "Ge", "Ge", "Ge", "Ge", "Ge", "Ge", "Ge", "Ge", "Ge", "Ge", "Ge", "Ge", "Ge", "Ge", "Ge", "Ge", "Ge", "Ge", "Ge", "Ge", "Ge", "Ge", "Ge", "Ge", "Ge", "Ge", "Ge", "Ge", "Ge", "Ge", "Ge", "Ge", "Ge", "Ge", "Ge", "Ge", "Ge", "Ge", "Ge", "Ge", "Ge", "Ge", "Ge", "Ge", "Ge", "Ge", "Ge", "Ge", "Ge", "Ge", "Ge", "Ge", "Ge", "Ge"], "positions_A": [[0.005, 0.046, 0.972], [7.983, 1.462, 2.863], [1.993, 2.814, 2.877], [1.989, 4.255, 0.967], [7.967, 0.019, 4.806], [0.025, 1.44, 6.766], [1.97, 2.84, 6.751], [1.988, 4.2, 4.81], [7.988, 5.636, 0.972], [0.026, 7.058, 2.862], [1.994, 8.416, 2.87], [1.991, 9.93, 1.002], [0.002, 5.626, 4.804], [7.96, 7.051, 6.765], [1.97, 8.44, 6.758], [1.989, 9.868, 4.777], [3.992, 0.018, 0.992], [4.003, 1.458, 2.864], [5.997, 2.82, 2.872], [5.999, 4.277, 1.001], [4.02, 11.289, 4.786], [3.968, 1.443, 6.767], [6.02, 2.847, 6.756], [6.0, 4.222, 4.777], [3.996, 5.609, 0.992], [3.969, 7.054, 2.862], [5.997, 8.435, 2.897], [6.002, 9.938, 0.946], [3.99, 5.596, 4.784], [4.027, 7.053, 6.766], [6.02, 8.467, 6.733], [6.002, 9.874, 4.83], [0.005, 0.046, 8.675], [7.983, 1.462, 10.566], [1.993, 2.814, 10.58], [1.989, 4.255, 8.67], [7.967, 0.019, 12.509], [0.025, 1.44, 14.469], [1.97, 2.84, 14.454], [1.988, 4.2, 12.513], [7.988, 5.636, 8.675], [0.026, 7.058, 10.565], [1.994, 8.416, 10.573], [1.991, 9.93, 8.705], [0.002, 5.626, 12.507], [7.96, 7.051, 14.468], [1.97, 8.44, 14.461], [1.989, 9.868, 12.48], [3.992, 0.018, 8.695], [4.003, 1.458, 10.567], [5.997, 2.82, 10.575], [5.999, 4.277, 8.704], [4.02, 11.289, 12.488], [3.968, 1.443, 14.47], [6.02, 2.847, 14.459], [6.0, 4.222, 12.48], [3.996, 5.609, 8.694], [3.969, 7.054, 10.565], [5.997, 8.435, 10.6], [6.002, 9.938, 8.648], [3.99, 5.596, 12.487], [4.027, 7.053, 14.469], [6.02, 8.467, 14.435], [6.002, 9.874, 12.533], [7.99, 0.0, 16.405], [7.99, 1.412, 18.402], [1.998, 2.825, 18.402], [1.998, 4.238, 16.405], [7.99, 0.0, 20.4], [7.99, 1.412, 22.397], [1.998, 2.825, 22.397], [1.998, 4.238, 20.4], [7.99, 0.0, 24.395], [7.99, 1.412, 26.393], [1.998, 2.825, 26.393], [1.998, 4.238, 24.395], [7.99, 0.0, 28.39], [7.99, 1.412, 30.388], [1.998, 2.825, 30.388], [1.998, 4.238, 28.39], [7.99, 5.65, 16.405], [7.99, 7.062, 18.402], [1.998, 8.475, 18.402], [1.998, 9.888, 16.405], [7.99, 5.65, 20.4], [7.99, 7.062, 22.397], [1.998, 8.475, 22.397], [1.998, 9.888, 20.4], [7.99, 5.65, 24.395], [7.99, 7.062, 26.393], [1.998, 8.475, 26.393], [1.998, 9.888, 24.395], [7.99, 5.65, 28.39], [7.99, 7.062, 30.388], [1.998, 8.475, 30.388], [1.998, 9.888, 28.39], [3.995, 0.0, 16.405], [3.995, 1.412, 18.402], [5.993, 2.825, 18.402], [5.993, 4.238, 16.405], [3.995, 0.0, 20.4], [3.995, 1.412, 22.397], [5.993, 2.825, 22.397], [5.993, 4.238, 20.4], [3.995, 0.0, 24.395], [3.995, 1.412, 26.393], [5.993, 2.825, 26.393], [5.993, 4.238, 24.395], [3.995, 0.0, 28.39], [3.995, 1.412, 30.388], [5.993, 2.825, 30.388], [5.993, 4.238, 28.39], [3.995, 5.65, 16.405], [3.995, 7.062, 18.402], [5.993, 8.475, 18.402], [5.993, 9.888, 16.405], [3.995, 5.65, 20.4], [3.995, 7.062, 22.397], [5.993, 8.475, 22.397], [5.993, 9.888, 20.4], [3.995, 5.65, 24.395], [3.995, 7.062, 26.393], [5.993, 8.475, 26.393], [5.993, 9.888, 24.395], [3.995, 5.65, 28.39], [3.995, 7.062, 30.388], [5.993, 8.475, 30.388], [5.993, 9.888, 28.39]]}, "superlattice_after_relaxing": {"cell_A": [[7.99, 0.0, 0.0], [0.0, 11.3, 0.0], [0.0, 0.0, 31.387]], "symbols": ["Si", "Si", "Si", "Si", "Ge", "Si", "Si", "Si", "Si", "Si", "Si", "Ge", "Ge", "Si", "Ge", "Ge", "Si", "Si", "Si", "Si", "Ge", "Ge", "Ge", "Si", "Si", "Si", "Ge", "Ge", "Ge", "Ge", "Si", "Si", "Si", "Si", "Si", "Si", "Ge", "Si", "Si", "Si", "Si", "Si", "Si", "Ge", "Ge", "Si", "Ge", "Ge", "Si", "Si", "Si", "Si", "Ge", "Ge", "Ge", "Si", "Si", "Si", "Ge", "Ge", "Ge", "Ge", "Si", "Si", "Ge", "Ge", "Ge", "Ge", "Ge", "Ge", "Ge", "Ge", "Ge", "Ge", "Ge", "Ge", "Ge", "Ge", "Ge", "Ge", "Ge", "Ge", "Ge", "Ge", "Ge", "Ge", "Ge", "Ge", "Ge", "Ge", "Ge", "Ge", "Ge", "Ge", "Ge", "Ge", "Ge", "Ge", "Ge", "Ge", "Ge", "Ge", "Ge", "Ge", "Ge", "Ge", "Ge", "Ge", "Ge", "Ge", "Ge", "Ge", "Ge", "Ge", "Ge", "Ge", "Ge", "Ge", "Ge", "Ge", "Ge", "Ge", "Ge", "Ge", "Ge", "Ge", "Ge", "Ge"], "positions_A": [[0.005, 0.022, 0.994], [7.984, 1.463, 2.862], [1.995, 2.808, 2.891], [1.999, 4.264, 1.009], [7.966, 0.017, 4.801], [0.026, 1.438, 6.759], [1.97, 2.836, 6.747], [1.987, 4.198, 4.814], [7.993, 5.608, 0.992], [0.024, 7.053, 2.858], [1.995, 8.407, 2.855], [1.999, 9.929, 0.989], [0.002, 5.623, 4.801], [7.959, 7.049, 6.759], [1.969, 8.437, 6.746], [1.988, 9.865, 4.762], [3.991, 0.026, 0.99], [4.002, 1.462, 2.861], [5.995, 2.817, 2.866], [5.992, 4.275, 0.997], [4.021, 11.283, 4.775], [3.967, 1.438, 6.755], [6.02, 2.842, 6.745], [6.001, 4.219, 4.769], [3.992, 5.612, 0.988], [3.971, 7.052, 2.858], [5.995, 8.427, 2.903], [5.992, 9.954, 0.978], [3.99, 5.59, 4.776], [4.027, 7.05, 6.755], [6.02, 8.464, 6.731], [6.003, 9.871, 4.83], [0.004, 0.042, 8.666], [7.983, 1.465, 10.55], [1.993, 2.813, 10.564], [1.989, 4.252, 8.659], [7.967, 0.012, 12.482], [0.023, 1.436, 14.428], [1.969, 2.81, 14.407], [1.988, 4.197, 12.493], [7.988, 5.63, 8.664], [0.026, 7.051, 10.552], [1.993, 8.408, 10.565], [1.991, 9.926, 8.697], [0.003, 5.618, 12.492], [7.959, 7.072, 14.426], [1.969, 8.439, 14.447], [1.989, 9.87, 12.467], [3.992, 0.015, 8.684], [4.003, 1.459, 10.55], [5.997, 2.82, 10.558], [5.998, 4.275, 8.689], [4.02, 11.281, 12.464], [3.969, 1.438, 14.433], [6.021, 2.819, 14.412], [6.0, 4.222, 12.461], [3.995, 5.604, 8.681], [3.968, 7.046, 10.552], [5.997, 8.427, 10.595], [6.001, 9.934, 8.646], [3.989, 5.589, 12.473], [4.028, 7.075, 14.43], [6.021, 8.467, 14.415], [6.002, 9.878, 12.52], [7.99, 0.027, 16.38], [7.99, 1.412, 18.401], [1.995, 2.833, 18.384], [1.985, 4.227, 16.36], [7.991, 0.004, 20.404], [7.991, 1.416, 22.404], [1.998, 2.831, 22.4], [1.999, 4.239, 20.393], [7.991, 0.006, 24.406], [7.991, 1.412, 26.412], [1.998, 2.828, 26.411], [1.998, 4.239, 24.407], [7.991, 0.009, 28.419], [7.993, 1.419, 30.429], [1.998, 2.856, 30.436], [1.998, 4.241, 28.412], [7.986, 5.677, 16.384], [7.992, 7.064, 18.403], [1.995, 8.483, 18.416], [1.987, 9.889, 16.417], [7.99, 5.652, 20.402], [7.991, 7.063, 22.404], [1.998, 8.478, 22.408], [1.999, 9.891, 20.414], [7.99, 5.655, 24.407], [7.99, 7.068, 26.407], [1.998, 8.482, 26.402], [1.998, 9.891, 24.404], [7.989, 5.657, 28.408], [7.992, 7.038, 30.433], [1.998, 8.474, 30.402], [1.998, 9.886, 28.404], [3.997, -0.009, 16.406], [3.996, 1.41, 18.403], [5.995, 2.827, 18.408], [6.002, 4.238, 16.41], [3.995, 0.008, 20.409], [3.996, 1.418, 22.409], [5.993, 2.831, 22.408], [5.992, 4.24, 20.407], [3.995, 0.005, 24.408], [3.996, 1.412, 26.411], [5.993, 2.827, 26.412], [5.994, 4.239, 24.411], [3.996, 0.008, 28.417], [3.993, 1.419, 30.425], [5.993, 2.854, 30.435], [5.993, 4.237, 28.412], [3.997, 5.642, 16.41], [3.993, 7.063, 18.405], [5.995, 8.482, 18.393], [6.005, 9.872, 16.371], [3.996, 5.656, 20.407], [3.996, 7.065, 22.408], [5.993, 8.48, 22.398], [5.992, 9.891, 20.397], [3.996, 5.654, 24.409], [3.996, 7.068, 26.407], [5.993, 8.483, 26.399], [5.994, 9.892, 24.399], [3.997, 5.657, 28.406], [3.994, 7.038, 30.429], [5.993, 8.473, 30.408], [5.993, 9.884, 28.405]]}, "run_times": ["r²SCAN+rVV10 relaxation of a strained layer in VASP, 2 runs (4 to 32 atoms): 65 to 647 s each on 16 vCPUs (AMD EPYC, Intel Xeon).", "r²SCAN and HSE06 levels of a strained layer in VASP, 2 runs (4 to 32 atoms): 246 to 1,225 s each on 16 vCPUs (Intel Xeon).", "r²SCAN levels of a strained layer, without and with spin–orbit coupling, in VASP, 2 runs (4 to 32 atoms): 62 to 613 s each on 16 vCPUs (AMD EPYC, Intel Xeon).", "r²SCAN relaxation of the superlattice in VASP (128 atoms): 1,855 s on 60 vCPUs (AMD EPYC)."]}